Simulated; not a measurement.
{"formula": "CeSc2WO8", "space_group": "Cmmm", "property": "spin–orbit splittings at the band edges", "method": {"name": "r²SCAN with spin–orbit coupling", "program": "dft", "known_error": "In our tests on 11 semiconductors with no atom heavier than tellurium, r²SCAN's split-off energies were typically 5% under the measured ones (in Carrier and Wei, arXiv:cond-mat/0403409), while its gaps are usually too narrow, and its spin splittings have had only one test against measurement (Sakano et al., arXiv:1205.3005)."}, "notes": ["The bands, and so the gap, were made self-consistent with spin–orbit coupling, with no atom moved.", "The crystal has an inversion, which with time reversal keeps every level twofold, so no band's spins are split.", "Coordinates of k are in the reciprocal axes of the conventional cell.", "The remaining notes are on the crystal's structure and ground state.", "The gap in r²SCAN is typically 20 to 30% too narrow, by our tests.", "With spin–orbit coupling a gap in r²SCAN is usually too narrow, so it needn't be nearer the real one than the gap without."], "values": {"r²SCAN_gap_without_the_coupling_eV": 2.07, "r²SCAN_gap_with_the_coupling_eV": 1.97, "valence_top_at": "zone-boundary point k = (0, 1, 0.5)", "conduction_bottom_at": "zone-boundary point k = (0, 1, 0.5)", "valence_spin_splitting_meV": 0, "valence_spin_splitting_coefficient_α_eV_Å": 0, "conduction_spin_splitting_meV": 0, "conduction_spin_splitting_coefficient_α_eV_Å": 0}, "structure": {"cell": {"a": 6.733, "b": 6.811, "c": 6.61}, "sites": [["Ce", "2a", 0, 0, 0], ["Sc", "4l", 0, 0.5, 0.2569], ["W", "2d", 0, 0, 0.5], ["O", "4g", 0.3143, 0, 0], ["O", "4h", 0.2867, 0, 0.5], ["O", "8n", 0, 0.1918, 0.2877]], "relaxed_in": "r²SCAN", "starting_structure": "a calculated one from the Alexandria database"}, "ground_state": {"method": "r²SCAN", "program": "dft", "energy_above_hull_meV_per_atom": 67, "magnetic_order": "none"}, "notes_on_the_results": {"notes": ["Without the coupling, the conduction edge at the zone-boundary point k = (0, 1, 0.5) has three levels within 121 meV. With it, the second pair of levels there lies 101 meV higher than the first, and the third 334 meV higher. The closest fit to one threefold level has a split-off energy of 270 meV, with the reverse of the coupling's sign in p orbitals. That doesn't count as a value, since they may be unrelated f levels of Ce.", "Without the coupling, the valence edge isn't a threefold level that lies clear of the other bands, so it gets no split-off energy."]}, "run_times": {"this_property": ["r²SCAN+SOC single point with band energies (12 atoms, 72 k-points, with a search for the band edges over many further k-points): 11 s on 16 vCPUs (Intel Xeon)."]}}